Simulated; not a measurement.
{"formula": "Cs6RaCl8", "space_group": "Fm-3m", "property": "electric field gradients and quadrupole couplings", "method": {"name": "r²SCAN+rVV10", "program": "dft", "known_error": "In our tests on 74 crystals, 83 quadrupole couplings of various elements lay typically 10% from the measured ones, and within 25% four times in five, though small ones can be far off."}, "notes": ["The gradients are for atoms at rest. Vzz is the tensor's principal value of largest size. A coupling is the size of eQVzz/h, for the isotope's tabulated quadrupole moment Q (Stone, IAEA, INDC(NDS)-0833, 2021). A site's number counts its element's sites in the structure's order.", "The values leave out spin–orbit coupling.", "The remaining notes are on the crystal's structure and ground state.", "Nearly all the compounds of Ra from which the hull is built are copies of like elements' compounds, so a missing competing phase is likelier than usual.", "The gap of a halide in r²SCAN+rVV10 is typically 25 to 35% too narrow, by our tests."], "values": {"sites": {"Cs": {"Vzz_1e21_V_per_m2": 2.37, "asymmetry": 0.78, "isotope": "133Cs", "quadrupole_coupling_size_MHz": 0.197, "highest_NQR_line_MHz": 0.039}, "Ra": {"Vzz_1e21_V_per_m2": 0.0}, "Cl1": {"Vzz_1e21_V_per_m2": 0.0}, "Cl2": {"Vzz_1e21_V_per_m2": -0.064, "asymmetry": 0.0, "Vzz_axis": "along ⟨100⟩ (towards a neighbouring Ra)", "isotope": "35Cl", "quadrupole_coupling_size_MHz": 0.126, "highest_NQR_line_MHz": 0.063}}}, "structure": {"cell": {"a": 13.869}, "sites": [["Cs", "24d", 0, 0.25, 0.25], ["Ra", "4a", 0, 0, 0], ["Cl", "8c", 0.25, 0.25, 0.25], ["Cl", "24e", 0.2255, 0, 0]], "relaxed_in": "r²SCAN+rVV10", "starting_structure": "a guess, made by putting other elements into another crystal's structure, with its cell estimated from like compounds, by learned potentials and a fit to DFT's volumes"}, "ground_state": {"method": "r²SCAN+rVV10", "program": "dft", "energy_above_hull_meV_per_atom": 71, "magnetic_order": "none"}, "notes_on_the_results": {"notes": ["By Löwdin's projections, Cl2's p orbital along the axis of Vzz holds 1.85 electrons, and the two across it 1.83 each on average. These counts move charge from anions to cations, so they compare only between sites with like neighbours, and to about 0.03 electron. In our tests an imbalance of under 0.2 electron followed the gradient poorly."]}, "run_times": {"this_property": ["r²SCAN+rVV10 single point with electric field gradients (15 atoms, 4×4×4 k-mesh): 21 s on 4 vCPUs (AMD EPYC).", "r²SCAN+rVV10 single point (15 atoms, 4×4×4 k-mesh): 26 s on 4 vCPUs (AMD EPYC).", "Together these used 3.1 vCPU-minutes."]}}